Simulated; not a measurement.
{"material": "amorphous TeO₂", "defect": "Mo in place of Te", "method": "These results are calculated by density functional theory, in the hybrid HSE06 unless a key names another functional. The film is modelled by 6 periodic cells, with no surface, which were chosen from 8 for a low energy and a wide gap. First the learned potential PET-MAD-S 1.6 quenched them from the melt at about 50 K/ps, with springs to keep hot anions from pairing. r²SCAN then aged each by keeping whichever of over 100 local disturbances lowered it, and r²SCAN+rVV10 relaxed it to zero stress. Plain r²SCAN then relaxed its atoms once more. Each site is a random Te atom of a cell. The film only relaxes about the defect, and isn't melted or annealed with it, so an impurity that was there during growth may be bonded otherwise. Our plane-wave PAW DFT code relaxed each charge at fixed volume and spin, first in r²SCAN (500 eV) from distorted starts and from the neighbouring charges' structures, and then in HSE06 (450 eV) from the best of those, at Γ. Spin–orbit coupling and zero-point motion are left out. Charged cells have Kumagai and Oba's correction, and vertical levels that of Gake et al., both in our own code, with the film's dielectric constants from perturbation theory in r²SCAN, at Γ in one to three of its cells.", "known_error": "In our tests, mostly on vacancies, H and main-group guests in oxides and nitrides, a site's thermodynamic level in HSE06 moved by 0.05 eV in VASP at the same structures (root mean square), by 0.2 in a cell four times as large, and by 0.2 with 60% more starts, which moved a mean of six sites by 0.1. Most hardly moved, and a few by 1 eV or more. Those starts moved HSE06's vertical levels by 0.4 eV, and formation energies in both HSE06 and r²SCAN by 0.2, apart from two sites in Si₃N₄. Where we compared them, HSE06's gaps of such cells lay from about 1.5 eV under measured ones (SiO₂ and AlN) to about 1 over (Nb₂O₅), so whether a level near an edge is in a real film's gap isn't settled.", "check_against_measurements": "In HSE06, eleven vertical levels in amorphous oxides were 0.9 eV from measured absorption, photoemission and detrapping energies (root mean square), which misses our bar of 0.6, though an absorption also has the attraction that these leave out. The error in a change was 1.2 eV, against 2.1 for predicting none. HSE06's thermodynamic levels in two silicate glasses failed against redox potentials in melts: under 80% of pairs were in order, and changes were worse than predicting none. A melt compensates each charge and these cells don't, and the errors follow the defect's charge, by about 1 eV for each unit.", "definitions": "A level is the Fermi level at which two relaxed charges are equal in energy, whatever barrier lies between them. A vertical level keeps the atoms of its first charge, and has no attraction between electron and hole. Each method's edges are its own highest filled and lowest empty levels of the same cell with nothing added. They can be tail states, and they and the film's own traps can lie on the miscoordinated atoms that a fast quench leaves. U is the level at which a charge gains an electron less that at which it loses one. It is given only at sites where every carrier is on or beside the defect, and the spin on the Mo changes in both steps with no bond between anions made or broken, so its mean needn't be the difference of the mean levels. A carrier counts as spread if under about half of it lies in a sphere of 15 atoms' volume. So small a cell can't hold a shallow, hydrogen-like state. A state with no unpaired electron is spin-restricted. Each method has its own state of each charge, which is the lowest that it found, except that one with a spread carrier has to be 0.7 eV lower to count, and one with a carrier trapped elsewhere 0.5 eV. Charges that weren't tried can be lower, as the film itself can trap further carriers. A bond is any contact within 0.45 Å of the covalent radii's sum that no third atom bridges at over 80°. Formation energies have the Fermi level at the method's own valence edge, and exchange atoms with bcc Mo and trigonal Te. They leave out what the glass itself gained, where undoing the defect shows a gain. If the Mo held all the change, its formal valence would be the charge plus 4. An atom's spin or share is that in its Voronoi cell.", "charges_tried": ["+2", "+1", "0", "−1"], "site": "5 of 6", "place_angstrom": [6.67, 8.85, 4.73], "bonds_of_the_Te_that_was_there_in_r2scan": "O at 1.93, O at 1.98, O at 2.04, O at 2.37, O at 2.39 Å", "the_host_cells_atoms_by_number_of_bonds_in_r2scan": {"O": {"1": 1, "2": 65, "3": 2}, "Te": {"3": 4, "4": 25, "5": 5}}, "structure_before_relaxing_made_from_the_r2scan_host": {"lattice_angstrom": [[12.574, 0.032, -0.291], [0.032, 11.665, -0.038], [-0.258, -0.028, 11.181]], "positions_angstrom": {"O1": [0.52, 10.68, 10.92], "O2": [9.91, 9.44, 11.04], "O3": [12.0, 6.35, 7.0], "O4": [8.89, 9.52, 8.34], "O5": [4.93, 3.18, 3.25], "O6": [6.46, -0.12, 7.55], "O7": [4.6, 9.56, 8.52], "O8": [0.68, 1.21, 1.85], "O9": [9.01, 0.64, 2.84], "O10": [11.09, 11.69, 1.12], "O11": [9.61, 11.72, 9.86], "O12": [6.36, 7.55, 6.19], "O13": [-0.22, 10.76, 5.29], "O14": [4.66, 12.08, 9.46], "O15": [1.42, 6.63, 9.07], "O16": [10.98, 7.54, 3.97], "O17": [11.36, 1.47, 5.53], "O18": [5.61, 6.87, 1.09], "O19": [7.03, 4.69, 2.58], "O20": [1.68, 0.6, 4.21], "O21": [7.21, 0.38, 4.92], "O22": [8.12, 9.42, 5.86], "O23": [4.59, 0.65, 3.87], "O24": [3.28, 0.11, 6.55], "O25": [2.53, 8.53, 4.22], "O26": [6.28, 4.88, 5.24], "O27": [0.02, 3.37, 7.54], "O28": [4.79, 9.3, 2.68], "O29": [5.61, 9.98, 0.07], "O30": [5.69, 5.47, 7.79], "O31": [7.09, 2.93, 7.93], "O32": [1.32, 0.84, 9.11], "O33": [3.72, 7.37, 7.41], "O34": [8.34, 7.42, 3.87], "O35": [7.58, 5.13, 9.59], "O36": [7.89, 8.66, 1.48], "O37": [6.65, 11.11, 2.4], "O38": [5.49, 1.29, 0.87], "O39": [0.52, 7.61, 2.52], "O40": [2.51, 8.98, 1.06], "O41": [3.1, 2.18, 10.62], "O42": [5.11, 4.01, 11.7], "O43": [0.84, 6.34, 4.96], "O44": [9.68, 4.63, 2.77], "O45": [0.65, 10.22, 2.67], "O46": [10.0, 9.7, 2.61], "O47": [5.34, 10.16, 5.55], "O48": [10.81, 9.16, 6.41], "O49": [1.93, 9.74, 8.71], "O50": [10.05, 4.81, 7.82], "O51": [2.04, 5.76, 11.63], "O52": [7.14, 1.06, 10.08], "O53": [2.51, 4.11, 2.59], "O54": [10.71, 2.78, 1.19], "O55": [10.77, 4.08, 5.16], "O56": [1.33, 8.16, 6.81], "O57": [4.98, 7.26, 4.18], "O58": [8.3, 6.22, 0.66], "O59": [10.3, 7.45, 8.75], "O60": [10.53, 5.27, -0.52], "O61": [3.19, 4.52, 9.29], "O62": [9.31, 2.81, 9.74], "O63": [8.18, 2.91, 4.42], "O64": [10.93, 11.56, 7.61], "O65": [2.87, 2.57, 7.71], "O66": [3.0, 2.61, 5.1], "O67": [12.52, 3.76, 3.04], "O68": [0.62, 3.38, 0.46], "Te69": [9.38, 10.82, 1.13], "Te70": [9.65, 7.74, 2.56], "Te71": [0.66, 9.06, 1.11], "Te72": [5.09, 2.16, 10.44], "Te73": [8.06, 4.77, 4.2], "Te74": [10.74, 3.15, 3.32], "Te75": [2.0, 1.42, 6.29], "Te76": [3.09, 9.16, 7.18], "Te77": [2.12, -0.57, 10.08], "Te78": [0.92, 4.69, 1.84], "Te79": [2.96, 6.22, 10.08], "Te80": [5.95, 10.69, 9.18], "Te81": [5.45, 0.39, 5.89], "Te82": [9.3, 8.22, 6.93], "Te83": [7.28, 1.23, 3.2], "Te84": [7.06, 7.59, 0.18], "Te85": [10.67, 11.23, 5.78], "Te86": [1.27, 6.26, 6.94], "Te87": [11.96, 1.75, 0.25], "Te88": [10.88, 2.98, 6.72], "Te89": [5.0, 6.13, 6.02], "Te90": [8.67, 4.44, 11.09], "Te91": [3.6, 7.85, 2.86], "Te92": [8.45, 1.45, 8.8], "Te93": [0.02, 11.86, 3.44], "Te94": [11.26, 5.83, 8.82], "Te95": [3.37, 2.03, 3.28], "Te96": [0.31, 8.09, 4.4], "Te97": [7.46, 4.74, 7.73], "Te98": [5.14, 4.82, 2.17], "Te99": [10.5, 10.14, 9.27], "Te100": [1.91, 2.93, 9.31], "Te101": [4.96, 10.93, 1.55], "Mo102": [6.67, 8.85, 4.73]}}, "gap_in_hse06_ev": 3.88, "gap_in_r2scan_ev": 3.06, "levels": [{"charges": "+2/+1", "above_valence_edge_in_hse06_ev": 2.13, "below_conduction_edge_in_hse06_ev": 1.75, "above_valence_edge_in_r2scan_ev": 1.61}, {"charges": "+1/0", "above_valence_edge_in_hse06_ev": 1.96, "below_conduction_edge_in_hse06_ev": 1.91, "above_valence_edge_in_r2scan_ev": 1.69}, {"charges": "0/−1", "above_valence_edge_in_hse06_ev": 2.74, "below_conduction_edge_in_hse06_ev": 1.14, "above_valence_edge_in_r2scan_ev": 2.34}, {"charges": "+2/0", "above_valence_edge_in_hse06_ev": 2.05, "below_conduction_edge_in_hse06_ev": 1.83, "above_valence_edge_in_r2scan_ev": 1.65}], "vertical_levels": [{"from_charge": "+2", "to_charge": "+1", "above_valence_edge_in_hse06_ev": 3.2, "below_conduction_edge_in_hse06_ev": 0.68}, {"from_charge": "+1", "to_charge": "+2", "above_valence_edge_in_hse06_ev": 0.23, "below_conduction_edge_in_hse06_ev": 3.65}, {"from_charge": "+1", "to_charge": "0", "above_valence_edge_in_hse06_ev": 2.98, "below_conduction_edge_in_hse06_ev": 0.89}, {"from_charge": "0", "to_charge": "+1", "above_valence_edge_in_hse06_ev": 0.95, "below_conduction_edge_in_hse06_ev": 2.92}, {"from_charge": "−1", "to_charge": "0", "above_valence_edge_in_hse06_ev": 1.43, "below_conduction_edge_in_hse06_ev": 2.45}], "u_by_charge_in_hse06_ev": {"+1": -0.17, "0": 0.78}, "gained_by_the_glass_itself_in_hse06_ev": 0.05, "gained_by_the_glass_itself_in_r2scan_ev": 0.08, "states_in_hse06": [{"charge": "+2", "unpaired_electrons": 0, "lowest_of_the_charges_tried_at_fermi_levels": "below 2.05 eV", "formation_energy_in_r2scan_ev": -5.6, "correction_included_in_hse06_ev": 0.11, "bonds_of_the_added_Mo": "O at 1.64, O at 1.81, O at 1.84, O at 2.00, O at 2.01 Å", "unpaired_electrons_tried_in_either_method": [0], "starts": {"HSE06": 1, "r²SCAN": 11}, "largest_force_ev_per_angstrom": 0.038, "relaxed_positions_of_atoms_that_moved_over_0.15_angstrom": {"O1": [0.63, 10.56, 11.06], "O3": [12.02, 6.21, 6.93], "O4": [9.0, 9.59, 8.5], "O6": [6.45, 0.09, 7.41], "O7": [4.81, 9.63, 8.31], "O9": [9.09, 0.54, 2.92], "O11": [9.87, 11.83, 9.88], "O12": [6.29, 7.19, 6.41], "O13": [-0.31, 10.61, 5.24], "O15": [1.24, 6.69, 9.11], "O16": [8.68, 6.89, 3.18], "O18": [5.41, 7.07, 1.26], "O19": [7.1, 4.62, 2.33], "O21": [7.15, 0.64, 4.87], "O22": [7.66, 9.25, 6.38], "O25": [2.29, 8.78, 4.3], "O26": [5.94, 5.19, 4.57], "O28": [4.64, 9.48, 2.9], "O29": [5.6, 9.72, 0.2], "O30": [5.7, 4.8, 7.38], "O31": [7.59, 2.88, 7.6], "O33": [3.5, 7.39, 7.75], "O34": [7.08, 8.77, 3.87], "O35": [7.5, 5.09, 9.37], "O36": [7.85, 8.73, 1.14], "O39": [0.52, 7.57, 2.68], "O40": [2.54, 8.89, 1.36], "O42": [4.96, 4.02, 11.72], "O43": [1.05, 6.32, 4.98], "O44": [9.83, 4.63, 2.72], "O46": [9.86, 9.5, 2.44], "O47": [5.33, 10.42, 5.47], "O48": [10.47, 8.99, 6.18], "O49": [2.09, 9.71, 8.88], "O51": [1.82, 5.83, 11.66], "O52": [7.2, 1.06, 9.85], "O56": [1.22, 8.16, 6.7], "O57": [4.66, 7.77, 4.75], "O58": [8.13, 6.44, 0.38], "O59": [10.47, 7.5, 8.71], "O60": [10.41, 5.41, -0.6], "O61": [2.98, 4.57, 9.31], "O63": [8.35, 2.95, 4.06], "O64": [11.02, 11.35, 7.54], "Te70": [9.38, 7.64, 1.63], "Te71": [0.67, 8.94, 1.27], "Te72": [5.01, 2.28, 10.51], "Te73": [8.24, 4.94, 3.84], "Te76": [3.17, 9.17, 7.35], "Te79": [2.76, 6.25, 10.13], "Te80": [6.05, 10.95, 9.01], "Te81": [5.38, 0.66, 5.76], "Te82": [9.18, 8.18, 7.21], "Te83": [7.42, 1.35, 3.14], "Te84": [6.53, 7.86, 0.06], "Te89": [4.94, 5.92, 5.97], "Te90": [8.56, 4.54, 10.9], "Te91": [3.54, 8.01, 3.04], "Te92": [8.65, 1.48, 8.75], "Te96": [0.51, 8.09, 4.59], "Te97": [7.62, 4.72, 7.51], "Te99": [10.65, 10.19, 9.35], "Mo102": [6.27, 8.85, 5.29]}}, {"charge": "+1", "unpaired_electrons": 1, "carriers": "on or beside the defect", "formation_energy_in_r2scan_ev": -3.99, "correction_included_in_hse06_ev": 0.06, "bonds_of_the_added_Mo": "O at 1.82, O at 1.85, O at 1.88, O at 1.95, O at 1.98 Å", "atoms_with_most_spin": [{"atom": "Mo102", "spin": 0.76}], "unpaired_electrons_tried_in_either_method": [1], "starts": {"HSE06": 1, "r²SCAN": 13}, "largest_force_ev_per_angstrom": 0.04, "relaxed_positions_of_atoms_that_moved_over_0.15_angstrom": {"O1": [0.68, 10.51, 10.98], "O3": [11.97, 6.52, 7.29], "O4": [9.04, 8.69, 8.36], "O5": [4.93, 3.01, 3.14], "O6": [6.6, -0.15, 7.35], "O7": [4.9, 9.58, 8.42], "O9": [9.0, 0.76, 2.63], "O10": [11.02, 11.72, 0.8], "O11": [9.13, 11.2, 9.4], "O12": [6.33, 7.27, 6.34], "O13": [-0.26, 11.04, 5.29], "O14": [4.78, 12.09, 9.35], "O15": [1.47, 6.58, 9.22], "O16": [10.05, 8.15, 4.37], "O17": [11.34, 1.81, 5.26], "O18": [5.41, 7.1, 1.27], "O19": [6.99, 4.67, 2.75], "O20": [1.59, 0.72, 4.14], "O22": [7.99, 9.29, 5.82], "O24": [3.27, -0.02, 6.36], "O26": [5.89, 4.76, 5.16], "O27": [0.23, 3.68, 7.09], "O28": [4.76, 9.39, 2.81], "O29": [5.63, 9.77, 0.17], "O30": [5.77, 5.25, 7.98], "O31": [8.04, 4.36, 6.75], "O32": [1.48, 0.65, 9.12], "O33": [3.82, 7.31, 7.73], "O34": [7.47, 7.88, 3.68], "O35": [7.79, 4.4, 9.64], "O36": [7.8, 8.83, 1.36], "O38": [5.7, 1.19, 0.72], "O39": [0.43, 7.68, 2.74], "O40": [2.49, 8.94, 1.34], "O43": [0.72, 6.42, 5.1], "O44": [9.85, 4.95, 2.35], "O45": [0.52, 10.27, 2.74], "O46": [9.82, 9.86, 2.45], "O47": [5.44, 10.1, 5.4], "O48": [10.72, 9.61, 6.54], "O49": [2.22, 9.57, 8.89], "O50": [9.88, 5.47, 8.18], "O51": [2.22, 5.63, 11.71], "O52": [7.2, 1.18, 9.75], "O53": [2.53, 3.92, 2.64], "O55": [10.71, 4.42, 4.92], "O57": [4.82, 7.49, 4.43], "O58": [8.04, 6.36, 0.56], "O59": [11.26, 7.71, 9.68], "O60": [10.48, 5.49, -0.28], "O62": [9.92, 2.19, 9.84], "O64": [10.88, 12.15, 7.47], "O65": [2.97, 2.4, 7.67], "Te69": [9.31, 10.95, 0.92], "Te70": [9.2, 8.04, 2.65], "Te72": [5.25, 2.13, 10.35], "Te73": [7.74, 4.7, 4.68], "Te74": [10.65, 3.43, 3.11], "Te76": [3.3, 9.09, 7.35], "Te77": [2.25, -0.65, 10.19], "Te79": [3.03, 6.08, 10.12], "Te80": [6.2, 10.85, 9.0], "Te81": [5.44, 0.37, 5.69], "Te82": [9.46, 8.24, 6.33], "Te84": [6.69, 7.86, 0.19], "Te85": [10.64, 11.54, 5.75], "Te86": [1.18, 6.26, 7.09], "Te87": [11.96, 1.79, 0.09], "Te88": [11.06, 3.3, 6.43], "Te89": [4.92, 5.89, 6.46], "Te90": [8.67, 4.68, 11.54], "Te92": [8.85, 1.27, 8.69], "Te93": [-0.05, 12.0, 3.36], "Te94": [11.37, 5.92, 9.22], "Te96": [0.59, 8.23, 4.58], "Te97": [7.85, 5.56, 8.18], "Te99": [10.42, 9.58, 9.26], "Te100": [2.02, 2.76, 9.26], "Mo102": [6.37, 8.55, 4.96]}}, {"charge": "0", "unpaired_electrons": 2, "carriers": "on or beside the defect", "lowest_of_the_charges_tried_at_fermi_levels": "above 2.05 eV and below 2.74 eV", "formation_energy_in_r2scan_ev": -2.31, "bonds_of_the_added_Mo": "O at 1.88, O at 1.91, O at 1.94, O at 2.03, O at 2.09 Å", "atoms_with_most_spin": [{"atom": "Mo102", "spin": 1.54}, {"atom": "O22", "spin": 0.11, "from_the_added_atom_angstrom": 2.0, "bonds": "Te at 1.85, Mo at 2.03 Å"}], "other_minima": [{"uncorrected_energy_over_this_in_hse06_ev": 0.66, "unpaired_electrons": 0, "carriers": "some trapped elsewhere in the film"}], "unpaired_electrons_tried_in_either_method": [0, 2], "starts": {"HSE06": 2, "r²SCAN": 23}, "largest_force_ev_per_angstrom": 0.037, "relaxed_positions_of_atoms_that_moved_over_0.15_angstrom": {"O1": [0.66, 10.52, 10.97], "O3": [11.98, 6.56, 7.32], "O4": [9.09, 8.64, 8.38], "O5": [4.93, 3.03, 3.13], "O6": [6.65, -0.16, 7.39], "O7": [4.93, 9.58, 8.4], "O9": [8.98, 0.77, 2.61], "O10": [11.01, 11.71, 0.83], "O11": [9.15, 11.16, 9.41], "O12": [6.36, 7.21, 6.37], "O13": [-0.23, 11.04, 5.32], "O14": [4.79, 12.08, 9.35], "O15": [1.48, 6.62, 9.23], "O16": [10.18, 8.12, 4.38], "O17": [11.33, 1.8, 5.29], "O18": [5.46, 7.03, 1.27], "O19": [6.98, 4.69, 2.73], "O20": [1.59, 0.71, 4.15], "O24": [3.23, -0.01, 6.38], "O25": [2.44, 8.63, 4.29], "O26": [5.9, 4.72, 5.16], "O27": [0.17, 3.68, 7.16], "O28": [4.79, 9.32, 2.84], "O29": [5.6, 9.72, 0.19], "O30": [5.79, 5.22, 7.98], "O31": [8.06, 4.37, 6.73], "O32": [1.47, 0.67, 9.13], "O33": [3.82, 7.32, 7.72], "O34": [7.55, 7.84, 3.64], "O35": [7.82, 4.34, 9.62], "O36": [7.83, 8.8, 1.31], "O38": [5.65, 1.18, 0.74], "O39": [0.43, 7.67, 2.75], "O40": [2.49, 8.94, 1.33], "O43": [0.72, 6.44, 5.12], "O44": [9.84, 4.92, 2.36], "O45": [0.51, 10.26, 2.75], "O46": [9.79, 9.87, 2.5], "O47": [5.38, 10.12, 5.38], "O48": [10.79, 9.59, 6.57], "O49": [2.26, 9.6, 8.9], "O50": [9.9, 5.45, 8.18], "O51": [2.22, 5.63, 11.71], "O52": [7.22, 1.15, 9.8], "O53": [2.52, 3.93, 2.64], "O55": [10.7, 4.4, 4.93], "O57": [4.78, 7.39, 4.48], "O58": [8.08, 6.33, 0.49], "O59": [11.27, 7.67, 9.74], "O60": [10.52, 5.41, -0.28], "O62": [9.93, 2.16, 9.86], "O64": [10.88, 12.13, 7.49], "O65": [2.95, 2.42, 7.66], "Te69": [9.3, 10.92, 0.95], "Te70": [9.21, 8.01, 2.7], "Te72": [5.24, 2.12, 10.37], "Te73": [7.74, 4.7, 4.65], "Te74": [10.65, 3.4, 3.12], "Te76": [3.32, 9.1, 7.35], "Te77": [2.24, -0.63, 10.2], "Te79": [3.03, 6.1, 10.12], "Te80": [6.22, 10.84, 9.03], "Te81": [5.46, 0.31, 5.71], "Te82": [9.52, 8.24, 6.31], "Te84": [6.72, 7.82, 0.18], "Te85": [10.66, 11.51, 5.77], "Te86": [1.18, 6.3, 7.11], "Te87": [11.96, 1.75, 0.1], "Te88": [11.02, 3.28, 6.45], "Te89": [4.93, 5.87, 6.45], "Te90": [8.68, 4.63, 11.52], "Te92": [8.85, 1.23, 8.72], "Te93": [-0.05, 11.99, 3.37], "Te94": [11.39, 5.9, 9.22], "Te96": [0.57, 8.25, 4.58], "Te97": [7.84, 5.54, 8.19], "Te99": [10.45, 9.54, 9.29], "Te100": [2.01, 2.78, 9.26], "Mo102": [6.43, 8.53, 5.03]}}, {"charge": "−1", "unpaired_electrons": 3, "carriers": "on or beside the defect", "lowest_of_the_charges_tried_at_fermi_levels": "above 2.74 eV", "formation_energy_in_r2scan_ev": 0.04, "correction_included_in_hse06_ev": 0.09, "bonds_of_the_added_Mo": "O at 2.03, O at 2.06, O at 2.08, O at 2.09, O at 2.14 Å", "atoms_with_most_spin": [{"atom": "Mo102", "spin": 2.41}], "other_minima": [{"uncorrected_energy_over_this_in_hse06_ev": -0.09, "unpaired_electrons": 1, "carriers": "some trapped elsewhere in the film"}, {"uncorrected_energy_over_this_in_hse06_ev": -0.03, "unpaired_electrons": 1, "carriers": "some trapped elsewhere in the film"}], "unpaired_electrons_tried_in_either_method": [1, 3], "starts": {"HSE06": 3, "r²SCAN": 22}, "largest_force_ev_per_angstrom": 0.041, "relaxed_positions_of_atoms_that_moved_over_0.15_angstrom": {"O2": [9.65, 9.32, 11.04], "O3": [11.99, 6.59, 7.3], "O4": [9.0, 8.67, 8.31], "O5": [4.9, 3.0, 3.14], "O6": [6.63, -0.13, 7.43], "O7": [4.91, 9.57, 8.49], "O9": [8.99, 0.73, 2.71], "O10": [10.98, 11.66, 0.81], "O11": [9.08, 11.2, 9.4], "O12": [6.46, 7.19, 6.26], "O13": [-0.27, 11.05, 5.3], "O16": [10.44, 8.11, 4.34], "O17": [11.33, 1.81, 5.29], "O18": [5.46, 7.03, 1.23], "O19": [7.0, 4.58, 2.72], "O20": [1.53, 0.77, 4.16], "O22": [8.2, 9.44, 5.61], "O24": [3.1, 0.01, 6.42], "O26": [5.92, 4.67, 5.14], "O27": [0.13, 3.69, 7.21], "O28": [4.8, 9.33, 2.83], "O29": [5.69, 9.75, 0.22], "O30": [5.83, 5.27, 7.95], "O31": [8.07, 4.36, 6.74], "O32": [1.44, 0.72, 9.14], "O33": [3.82, 7.36, 7.7], "O34": [7.94, 7.44, 3.82], "O35": [7.8, 4.42, 9.62], "O38": [5.66, 1.18, 0.75], "O39": [0.43, 7.7, 2.72], "O40": [2.46, 8.96, 1.23], "O43": [0.71, 6.48, 5.1], "O44": [9.85, 4.91, 2.37], "O46": [9.87, 9.82, 2.51], "O48": [10.78, 9.61, 6.55], "O49": [2.23, 9.63, 8.9], "O50": [9.93, 5.42, 8.15], "O51": [2.21, 5.64, 11.67], "O52": [7.21, 1.23, 9.84], "O55": [10.71, 4.4, 4.94], "O57": [4.86, 7.3, 4.31], "O58": [8.11, 6.32, 0.55], "O59": [11.2, 7.68, 9.71], "O60": [10.53, 5.39, -0.3], "O62": [9.92, 2.2, 9.84], "O64": [10.84, 12.14, 7.49], "Te69": [9.28, 10.88, 1.02], "Te70": [9.37, 7.89, 2.7], "Te72": [5.24, 2.13, 10.38], "Te73": [7.75, 4.67, 4.64], "Te74": [10.67, 3.4, 3.13], "Te76": [3.34, 9.14, 7.35], "Te77": [2.21, -0.61, 10.2], "Te80": [6.21, 10.84, 9.06], "Te81": [5.37, 0.27, 5.75], "Te82": [9.51, 8.26, 6.15], "Te84": [6.79, 7.84, 0.25], "Te85": [10.62, 11.51, 5.77], "Te86": [1.19, 6.34, 7.09], "Te87": [11.93, 1.73, 0.09], "Te88": [10.98, 3.28, 6.46], "Te89": [5.03, 5.95, 6.38], "Te90": [8.69, 4.62, 11.48], "Te92": [8.8, 1.27, 8.72], "Te93": [-0.09, 11.98, 3.37], "Te94": [11.4, 5.92, 9.19], "Te96": [0.6, 8.28, 4.55], "Te97": [7.85, 5.58, 8.15], "Te98": [5.18, 4.68, 2.22], "Te99": [10.33, 9.55, 9.26], "Mo102": [6.5, 8.59, 4.8]}}]}